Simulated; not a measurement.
{"formula": "Pt3AuSn6", "space_group": "R-3m", "property": "optical response and colour of a metal", "method": {"name": "r²SCAN", "program": "dft", "known_error": "In our tests on 21 metals, its reflectance near 633 nm missed the measured one by 4 percentage points in the median, but by 19 to 28 in copper, TiN and AuAl₂, and in an earlier test by 38 in VN."}, "notes": ["The spectrum is that of independent particles, without local fields or spin–orbit coupling. The free electrons' damping isn't calculated, but taken as 0.1 eV. The transitions between bands are smeared by 0.1 eV, and their lifetimes, which would smooth peaks and dips, are left out.", "A reflectance is a flat surface's at normal incidence, and the colour is that of its mirror reflection in daylight. They and ε are means over polarisations. The film is free-standing and has that mean ε, and the sunlight is AM1.5G. The sphere is far smaller than the wavelength, and a value for a range is a mean over photon energy. The dip is the lowest clear local minimum from 390 to 750 nm, and its place is only rough.", "The lowest plasmon is taken as the first energy at which ε₁ rises through zero with an ε₂ under 2, or under 5 if that zero is sharp. The strongest peak of energy loss can lie far higher. Over 8 eV ε₁ often grazes zero, so the plasmon can be many eV wide, and another zero could have counted. Its energy hasn't been tested against measurement."], "values": {"unscreened_plasma_energy_of_free_electrons_eV": 4.99, "least_unscreened_plasma_energy_over_polarisations_eV": 3.63, "polarisation_of_plasmon_and_onset": "across c", "lowest_plasmon_eV": 13.79, "interband_onset_eV": null, "reflectance_percent": {"450 nm": 64, "550 nm": 60, "633 nm": 58, "650 nm": 58}, "permittivity_at_633_nm": {"ε1": -1.8, "ε2": 23}, "dip_in_reflectance": {"wavelength_nm": 630, "reflectance_percent": 58}, "interband_ε2": {"0.5 eV": 45, "0.75 eV": 51, "1 eV": 44, "1.25 eV": 37, "1.5 eV": 30, "2 eV": 23, "3 eV": 14, "5 eV": 7.4}, "plasmonic_quality_−ε1/ε2_at_633_nm": 0.08, "colour_CIELAB": {"L*": 82, "a*": 0, "b*": -3, "C*": 3}, "sunlight_absorbed_by_an_opaque_piece_percent": 35, "daylight_through_a_10_nm_film_percent": 18, "width_of_hyperbolic_range_eV": 0.0, "absorption_of_a_small_sphere_in_water_um2_per_um3": {"400 to 700 nm": 13, "700 to 1350 nm": 4.0}, "mean_interband_ε2_from_800_to_2500_nm": 42}, "structure": {"cell": {"a": 4.444, "c": 39.057}, "sites": [["Pt", "3a", 0, 0, 0], ["Pt", "6c", 0, 0, 0.4293], ["Au", "3b", 0, 0, 0.5], ["Sn", "6c", 0, 0, 0.0733], ["Sn", "6c", 0, 0, 0.2046], ["Sn", "6c", 0, 0, 0.3591]], "relaxed_in": "r²SCAN", "starting_structure": "a guess, made by putting other elements into another crystal's structure, and relaxing or resizing it with learned potentials"}, "ground_state": {"method": "r²SCAN", "program": "dft", "energy_above_hull_meV_per_atom": 2, "magnetic_order": "none"}, "notes_on_the_results": {"notes": ["The free electrons' plasma energy is 4.99 eV (5.5 across c and 3.6 along c). The plasmon is given for light polarised across c, where the crystal conducts best. With the transitions between bands, the lowest plasmon lies at 13.79 eV, where that polarisation's ε₁ rises through zero and ε₂, with the free electrons' part, is 0.99.", "For light polarised across c, the ε₂ of the transitions between bands is already over 1 at 0.3 eV, the lowest energy that is looked at, so no onset is given. A clear window, in which it stays under 1 just above the plasmon, is looked for only where the plasmon lies under 5 eV.", "At 633 nm, by axis, ε is −4.6 + 22i across c and 3.8 + 26i along c. Depending on the polarisation, it reflects 59% across c and 55% along c, a contrast of 4 points.", "The absorption of a small sphere of it in water has no strong, clear peak between 0.5 and 5 eV, but rises to 65 μm² per μm³ by 5 eV. The sphere's plasmon needs ε₁ near −3.5 and a small ε₂.", "From 0.63 eV to 1.56 eV, ε₁ is negative for one polarisation and positive for another, and that is the widest of several such stretches. But to count as hyperbolic it has to be larger in size than ε₂ in both, and no such range is 0.05 eV wide. Within that stretch it comes nearest at 1.12 eV, where ε is −20 + 47i across c and 11 + 36i along c."]}, "run_times": {"this_property": ["r²SCAN single point with independent-particle optics (10 atoms, 338 k-points, 169-point k-mesh for the optics, 158 bands, k·p interpolation between the k-points): 91 s on 4 vCPUs (AMD EPYC)."]}}